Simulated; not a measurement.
{"formula": "Ra2B5O9I", "space_group": "Pnn2", "property": "point defect", "of": {"defect": "O on I's site", "site": ["I", "2a", 0, 0, 0.6393]}, "method": {"name": "HSE06 supercell at one k-point, with the atoms held where r²SCAN left them after a search in PBEsol, and corrected for its size", "program": "VASP 6.6.1, with our DFT code for the band gap and the permittivities, and pydefect 0.10.1 for the correction", "known_error": "This sort of defect wasn't checked systematically, but donors' levels deeper than 0.1 eV were 0.3 eV from measured ones on average, and anion vacancies' 0.5 eV."}, "notes": ["Charges from +1 to −1 were calculated, in a supercell of 136 atoms whose images lie 13.5 Å apart. There, at one mean-value k-point, away from Γ, VASP relaxed eleven defect structures with PBEsol, and then, with r²SCAN, the best at each charge that the defect held. A relaxation stops, often at its first step in the second functional, once it is predicted to gain under 4 meV more in the first or 8 meV in the second, and that gain is counted. One that runs out of steps may have up to 50 meV left. The size correction (after Kumagai and Oba) uses a static permittivity of 6.8 to 7.4 by axis. Of two sites it is on the one that is lowest at a charge of −1, by 0.13 eV in PBEsol. Its other charges were started only there, and on another site its levels may differ.", "Only the nearest neighbours are listed, so longer bonds may be left out.", "The remaining notes are on the crystal's structure and ground state.", "Nearly all the compounds of Ra from which the hull is built are copies of like elements' compounds, so a missing competing phase is likelier than usual.", "The gap in r²SCAN is typically 20 to 30% too narrow, by our tests.", "With spin–orbit coupling a gap in r²SCAN is usually too narrow, so it needn't be nearer the real one than the gap without."], "caution": "Some of these results are doubtful; see the notes after them.", "structure": {"cell": {"a": 12.027, "b": 11.881, "c": 6.745}, "sites": [["Ra", "4c", 0.0218, 0.2125, 0], ["Ra", "4c", 0.2235, 0.5451, 0.1549], ["B", "4c", 0.0477, 0.7324, 0.4697], ["B", "4c", 0.1763, 0.2963, 0.5], ["B", "4c", 0.216, 0.7156, 0.6782], ["B", "4c", 0.232, 0.8121, 0.3431], ["B", "4c", 0.2571, 0.9851, 0.1334], ["O", "4c", 0.062, 0.2763, 0.418], ["O", "4c", 0.0923, 0.7193, 0.654], ["O", "4c", 0.1212, 0.7542, 0.3134], ["O", "4c", 0.1851, 0.2625, 0.7092], ["O", "4c", 0.1997, 0.4193, 0.4837], ["O", "4c", 0.2168, 0.9342, 0.3009], ["O", "4c", 0.2417, 0.7301, 0.8853], ["O", "4c", 0.2432, 0.0989, 0.0977], ["O", "4c", 0.2326, 0.3, 0.0496], ["I", "2a", 0, 0, 0.6393], ["I", "2b", 0, 0.5, -0.1325]], "relaxed_in": "r²SCAN", "starting_structure": "a guess, made by putting other elements into a known structure and scaling its cell"}, "values": {"host_band_gap_eV": 5.35, "stable_charges": [0, -1], "transition_levels": [{"charges": "0/-1", "above_valence_band_eV": 1.41, "below_conduction_band_eV": 3.93}]}, "ground_state": {"method": "r²SCAN", "program": "our DFT code", "energy_above_hull_meV_per_atom": 8, "magnetic_order": "none"}, "notes_on_the_results": {"notes": ["VASP then ran HSE06 on two of the defect's structures and on the perfect cell, with the atoms held. Those are the states that were stable in r²SCAN or might become so, and the hybrid hasn't tested any other charge. The valence-band top is the perfect cell's highest level, moved by r²SCAN's step from its k-point to the true top, and the gap of 5.3 eV is HSE06's by our DFT code. These values leave out spin–orbit coupling, which narrows the ground state's gap by 0.15 eV.", "As the Fermi level rises through the gap, the defect's charge goes from 0 to −1. (0/−1) lies 1.41 eV above the valence-band top and 3.93 eV below the conduction-band bottom. No positive state was found to be stable in the gap.", "Counting from the valence-band top, the study from r²SCAN's energies, in the same gap, has (0/−1) at 1.40 eV.", "At a charge of −1, it has 4 Ra at 2.59 to 2.71 Å and 4 O at 3.62 to 3.87 Å, where I had 4 Ra at 3.37 to 3.52 Å, 4 B at 3.43 to 4.09 Å and 12 O at 3.52 to 4.04 Å (of which 4 B are now 4.01 to 4.85 Å away and 8 O are now 4.26 to 4.83 Å away), and lies 1.2 Å off the site, and 2 Ra atoms have moved 0.9 Å towards the defect's site. At a charge of 0, with one unpaired electron and 94% of the atoms' spin on one O, it has 4 Ra at 2.71 to 3.02 Å and 4 O at 3.53 to 3.89 Å, where I had 4 Ra at 3.37 to 3.52 Å, 4 B at 3.43 to 4.09 Å and 12 O at 3.52 to 4.04 Å (of which 4 B are now 3.94 to 4.80 Å away and 8 O are now 4.21 to 4.77 Å away), and lies 1.2 Å off the site.", "HSE06 often makes so wide a gap too narrow, by a few tenths of an eV or, in the widest, by over 2 eV, so levels may lie further from one edge or both than is given, and one just inside the true gap may be missed.", "The remaining notes are on the crystal's structure and ground state.", "The crystal's relaxation moved far from the starting structure.", "The ground state's band edges weren't searched for again with spin–orbit coupling, so its gap with that may be too wide."]}, "run_times": {"this_property": ["Our DFT code, r²SCAN single point (68 atoms, 12 k-points): 42 s on 16 vCPUs (Intel Xeon).", "Our DFT code, HSE06 single point with band energies (68 atoms, 4 k-points, bands at 1 k-point): 6.4 min on 32 vCPUs (Intel Xeon).", "Our DFT code, r²SCAN single point with band energies (68 atoms, 45 k-points, bands at 4 k-points): 2.2 min on 16 vCPUs (Intel Xeon).", "Our DFT code, r²SCAN DFPT Γ-point phonons, permittivity and Born charges with their ground state (68 atoms, 12 k-points, 96-point k-mesh for the field's response in a reduced basis): 90 min on 32 vCPUs (Intel Xeon).", "pydefect, finite-size charge corrections, 12 runs: 2 to 3 s each on 4 vCPUs, summing to 28 s.", "Its runs, timed or not, include those on the perfect crystal, and the semilocal search for the defect's structures."]}}